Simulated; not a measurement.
{"formula": "RbBe2PH2", "space_group": "Cmcm", "property": "phonon spectrum", "method": {"name": "harmonic phonons by finite displacements in r²SCAN", "program": "The DFT code for the forces and phonopy 4.13 for the interpolation, with our own scripts for the force constants and sums", "known_error": "In our tests of r²SCAN on insulators without moments, the highest optical frequency at Γ, without any longitudinal shift, was typically 1.3% from the measured one (91 crystals) and the entropy at 298 K 1.2% (62), with nine in ten within about 6 and 4%, but one soft polar mode was 30% too low."}, "notes": ["The force constants are from frozen waves at 8 distinct wavevectors, on a superlattice that is at least 14 Å across.", "The LO–TO splitting is from Born charges and ε∞ found by perturbation theory with r²SCAN.", "The optical frequencies at Γ are without the shift of the longitudinal modes.", "The sums over the modes are given whether or not the crystal survives to each temperature, and leave out anharmonicity and thermal expansion.", "An instability between the calculated wavevectors could be missed, as could a weak one to a uniform strain.", "The Debye temperature is that of a Debye spectrum with the same mean frequency, and can lie far from the usual one, which rests on the sound waves.", "The dispersion's lines are in the reciprocal axes of the conventional cell, and run from Γ up to the wave that doubles the primitive cell. A point with * is interpolated, which is least sure for the lowest branches, and can make a real mode imaginary. At ζ = 0 the longitudinal modes have their shift for that direction.", "Wavevectors q are in the reciprocal axes of the conventional cell. After ≡ comes the shortest equivalent one.", "The remaining notes are on the crystal's structure and ground state.", "The gap in r²SCAN is typically 20 to 30% too narrow, by our tests."], "structure": {"cell": {"a": 7.124, "b": 12.525, "c": 4.364}, "sites": [["Rb", "4c", 0, 0.1759, 0.25], ["Be", "8e", 0.3395, 0, 0], ["P", "4c", 0, 0.6181, 0.25], ["H", "8g", 0.214, 0.9551, 0.25]], "relaxed_in": "r²SCAN", "starting_structure": "a calculated one from the Alexandria database"}, "values": {"has_imaginary_modes": false, "highest_frequency_cm-1": 1454, "optical_frequencies_at_gamma_cm-1": [62, 70, 79, 86, 95, 100, 123, 271, 273, 276, 331, 426, 443, 470, 485, 490, 503, 532, 543, 644, 739, 745, 774, 800, 801, 1220, 1236, 1354, 1361, 1365, 1397, 1400, 1439], "highest_longitudinal_frequency_at_gamma_cm-1": 1449, "frequencies_at_zone_boundary_cm-1": {"q = (1/2, 1/2, 0)": [37, 47, 59, 60, 67, 85, 89, 97, 110, 120, 270, 272, 276, 328, 426, 443, 470, 488, 490, 500, 532, 542, 655, 734, 746, 784, 796, 799, 1218, 1238, 1359, 1360, 1382, 1383, 1428, 1444], "q = (1, 0, 0) ≡ (0, 1, 0)": [46, 52, 54, 58, 78, 80, 85, 94, 104, 117, 270, 272, 276, 331, 426, 443, 470, 485, 490, 505, 532, 546, 643, 739, 744, 774, 801, 811, 1220, 1236, 1354, 1361, 1365, 1399, 1413, 1454], "q = (1, 0, 1/2) ≡ (0, 1, 1/2)": [57, 57, 65, 65, 81, 81, 161, 161, 175, 175, 273, 273, 363, 363, 460, 460, 484, 484, 549, 549, 582, 582, 628, 628, 725, 725, 736, 736, 1300, 1300, 1359, 1359, 1400, 1400, 1424, 1424], "q = (1/2, 1/2, 1/2)": [63, 63, 70, 70, 78, 78, 158, 158, 178, 178, 271, 271, 366, 366, 458, 458, 486, 486, 547, 547, 583, 583, 625, 625, 718, 718, 742, 742, 1305, 1305, 1348, 1348, 1398, 1398, 1428, 1428], "q = (0, 0, 1/2)": [64, 64, 72, 72, 80, 80, 157, 157, 174, 174, 273, 273, 363, 363, 461, 461, 484, 484, 548, 548, 582, 582, 629, 629, 726, 726, 735, 735, 1300, 1300, 1358, 1358, 1398, 1398, 1422, 1422]}, "dispersion_cm-1": {"(ζ, 0, 0)": {"ζ = 0": [0, 0, 0, 62, 70, 79, 86, 95, 123, 135, 271, 273, 276, 331, 426, 443, 471, 487, 490, 503, 532, 543, 644, 739, 745, 779, 800, 801, 1219, 1236, 1354, 1361, 1365, 1400, 1439, 1449], "ζ = 1/2*": [35, 52, 60, 61, 70, 81, 87, 90, 115, 121, 270, 272, 276, 329, 426, 443, 470, 489, 490, 499, 532, 542, 655, 734, 746, 784, 796, 799, 1218, 1238, 1359, 1360, 1379, 1386, 1424, 1450], "ζ = 1": [46, 52, 54, 58, 78, 80, 85, 94, 104, 117, 270, 272, 276, 331, 426, 443, 470, 485, 490, 505, 532, 546, 643, 739, 744, 774, 801, 811, 1220, 1236, 1354, 1361, 1365, 1399, 1413, 1454]}, "(0, ζ, 0)": {"ζ = 0": [0, 0, 0, 62, 70, 79, 86, 95, 100, 153, 271, 273, 276, 331, 426, 443, 471, 485, 490, 505, 532, 543, 644, 740, 745, 774, 800, 812, 1219, 1236, 1354, 1361, 1365, 1397, 1414, 1439], "ζ = 1/2*": [29, 32, 57, 61, 62, 78, 84, 91, 103, 139, 269, 274, 276, 332, 426, 443, 470, 485, 490, 505, 532, 545, 643, 740, 744, 774, 801, 812, 1220, 1236, 1354, 1361, 1365, 1398, 1414, 1447], "ζ = 1": [46, 52, 54, 58, 78, 80, 85, 94, 104, 117, 270, 272, 276, 331, 426, 443, 470, 485, 490, 505, 532, 546, 643, 739, 744, 774, 801, 811, 1220, 1236, 1354, 1361, 1365, 1399, 1413, 1454]}, "(0, 0, ζ)": {"ζ = 0": [0, 0, 0, 62, 70, 79, 86, 100, 107, 123, 271, 276, 276, 331, 426, 443, 471, 485, 503, 513, 532, 543, 644, 739, 745, 774, 800, 801, 1236, 1349, 1354, 1361, 1365, 1397, 1400, 1439], "ζ = 1/4*": [44, 50, 66, 72, 74, 78, 118, 121, 141, 178, 269, 277, 325, 359, 400, 460, 473, 495, 504, 535, 547, 555, 677, 702, 713, 754, 761, 776, 1261, 1326, 1356, 1363, 1387, 1398, 1410, 1435], "ζ = 1/2": [64, 64, 72, 72, 80, 80, 157, 157, 174, 174, 273, 273, 363, 363, 461, 461, 484, 484, 548, 548, 582, 582, 629, 629, 726, 726, 735, 735, 1300, 1300, 1358, 1358, 1398, 1398, 1422, 1422]}}, "density_of_states": {"bin_width_cm-1": 100, "percent_of_modes": [17, 10, 6, 5, 12, 10, 4, 12, 0, 0, 0, 0, 4, 11, 7]}, "mean_frequency_cm-1": 595, "mean_frequency_by_element_cm-1": {"Rb": 71, "Be": 511, "P": 267, "H": 1105}, "debye_temperature_of_the_mean_frequency_K": 1141, "widest_gap_cm-1": 405, "branch_groups": [{"branches": 10, "range_cm-1": [0, 184], "kinetic_energy_percent": {"Rb": 60, "P": 28, "Be": 10}}, {"branches": 12, "range_cm-1": [267, 599], "kinetic_energy_percent": {"Be": 68, "P": 26}}, {"branches": 6, "range_cm-1": [614, 812], "kinetic_energy_percent": {"H": 60, "Be": 39}}, {"branches": 8, "range_cm-1": [1217, 1454], "kinetic_energy_percent": {"H": 94}}], "zero_point_energy_meV_per_atom": 110.6, "vibrational_free_energy_meV_per_atom": {"50 K": 110, "100 K": 108, "200 K": 98, "298 K": 83, "600 K": 8, "1000 K": -140}, "vibrational_entropy_J_per_K_mol_atoms": {"50 K": 2.5, "100 K": 6.3, "200 K": 12.4, "298 K": 17.6, "600 K": 29.8, "1000 K": 40.8}, "isochoric_heat_capacity_J_per_K_mol_atoms": {"50 K": 4.1, "100 K": 6.8, "200 K": 11.3, "298 K": 14.6, "600 K": 20.2, "1000 K": 22.8}, "isochoric_specific_heat_at_298_K_J_per_g_K": 0.641, "mean_on_site_force_constant_N_per_m": {"Rb": 28, "Be": 168, "P": 176, "H": 80}, "rms_displacement_along_one_axis_at_298_K_Å": {"Rb": 0.147, "Be": 0.118, "P": 0.114, "H": 0.171}, "rms_displacement_along_one_axis_at_0_K_Å": {"Rb": 0.055, "Be": 0.071, "P": 0.055, "H": 0.137}, "rms_displacement_by_axis_at_298_K_Å": {"Rb": {"a": 0.152, "b": 0.139, "c": 0.148}, "Be": {"a": 0.117, "b": 0.135, "c": 0.099}, "P": {"a": 0.129, "b": 0.106, "c": 0.105}, "H": {"a": 0.164, "b": 0.199, "c": 0.146}}}, "ground_state": {"method": "r²SCAN", "program": "dft", "energy_above_hull_meV_per_atom": 0, "magnetic_order": "none"}, "notes_on_the_results": {"notes": ["The zone's boundary is listed only where a wave doubles the cell. The softest mode there has 64% of its kinetic energy on Rb, 22% on P and 13% on Be, and moves the atoms mostly along c."]}, "run_times": {"this_property": ["r²SCAN single point, 13 runs (12 atoms, 128 k-points): 11 to 19 s each on 4 vCPUs (Intel Xeon), summing to 3.8 min.", "r²SCAN single point, 55 runs: from 5 s (24 atoms, 64 k-points) to 32 s (48 atoms, 32 k-points) on 16 vCPUs, summing to 12 min.", "r²SCAN DFPT permittivity and Born charges with their ground state (12 atoms, 80 k-points, further k-points of its own for the field's response): 8 s on 16 vCPUs (Intel Xeon).", "phonopy, phonon spectrum and thermal properties from given force constants (12 atoms): 4 s on 4 vCPUs (AMD EPYC).", "phonopy, phonon density of states from given force constants (12 atoms): 3 s on 4 vCPUs (AMD EPYC).", "phonopy, phonon dispersion from given force constants (12 atoms): 1 s on 4 vCPUs (AMD EPYC).", "Together these used 3.4 vCPU-hours."]}}